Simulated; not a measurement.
{"material": "amorphous As₄₀Ge₁₁Te₄₉", "nominal_atomic_percent": {"As": 40.0, "Ge": 11.0, "Te": 49.0}, "how_its_cells_were_made": "A learned potential (a NEP) cooled 6 melts of about 100 atoms (starting temperature 1200 K) at 0.7 K/ps, under 0.3 GPa, and another, PET-MAD, annealed them. VASP, in r²SCAN+rVV10 without spin, then relaxed each glass's atoms and volume at 0 K. The melts were cooled under a load, which was chosen to bring six trial glasses near their measured densities. So fast a quench leaves more disorder than a real glass has, and the composition may really crystallise or unmix.", "cells": 6, "density": {"method": "The volume that VASP's r²SCAN+rVV10 gave after the learned potential's quench.", "known_error": "It was about 4% under the measured density in 32 chalcogenide glasses and films.", "g_per_cm3": 5.27}, "thermal_conductivity": {"method": "Calculated by the harmonic theory of Allen and Feldman, in r²SCAN+rVV10 without spin, by our plane-wave PAW DFT code. That relaxed each cell's atoms again at its volume, to 0.003 eV/Å, and found its force constants by perturbation theory, at 300 eV and Γ. They were interpolated to 4×4×4 wavevectors, with the long-ranged forces of the Born charges. Those forces are left out in cells 2, 4, 5 and 6, where the filled and empty levels at that k-point, which may be a defect's, lie within 0.5 eV, and the levels there are smeared by 0.05 eV. A mode's diffusivity sums its couplings to the others by the heat flux, and we gave that sum's delta function a Gaussian's standard deviation of 0.32 to 0.33 meV, which is four spacings of the lower half of the modes. The modes have Bose–Einstein statistics, and the structure is frozen at every temperature. Anharmonicity, the long free paths of sound waves, any electrons' heat and a film's interfaces are left out.", "known_error": "It usually reads low, and it failed its check on changes. For about 35 chalcogenide glasses and films at room temperature, it gave a median of about 0.75 of the measured value, and 0.6 to 1.15 for eight in ten. Most bulk selenides read about 0.7, as did Ge₂Sb₂Te₅, the best-measured film, while one laboratory's films and two Te-rich glasses mostly read high. It followed the changes among bulk Ge–Ga–Se glasses, but among like tellurides it did worse than assuming none. Other temperatures are unchecked, and many such glasses soften or crystallise below 600 K.", "numerical_tests": "In tests on about ten chalcogenide cells, another k-point moved the value at 300 K by up to 4%, and the recommended 500 eV by about 1% at most. Leaving out the Born charges' forces lowered it by 2 to 6%. VASP's force constants, with our own sum, gave 7% more in one cell. Twice the atoms moved GeSe₂'s by −1 ± 3%.", "at_300_k_w_per_m_k": 0.132, "its_standard_error_over_the_cells": 0.003, "by_cell_at_300_k_w_per_m_k": {"1": 0.13, "2": 0.131, "3": 0.129, "4": 0.123, "5": 0.134, "6": 0.143}, "thermal_diffusivity_at_300_k_mm2_per_s": 0.105, "by_temperature_w_per_m_k": {"100 K": 0.123, "150 K": 0.128, "200 K": 0.13, "250 K": 0.131, "300 K": 0.132, "400 K": 0.132, "500 K": 0.133, "600 K": 0.133}}, "minimum_thermal_conductivity": {"method": "Cahill and Pohl's formula, for comparison, with the speeds of sound from Voigt's averages of VASP's r²SCAN+rVV10 elastic constants. For those a learned potential proposed how the ions follow a strain.", "known_error": "It reads high. For about 35 chalcogenides, the value at 300 K was a median 1.3 times the measured one, and 1.1 to 2.1 for eight in ten. Such cells' Young's moduli average about 14% under the measured ones, so the speeds are probably a little low.", "longitudinal_and_transverse_speeds_km_per_s": [2.27, 1.21], "at_300_k_w_per_m_k": 0.26, "at_high_temperature_w_per_m_k": 0.26}, "thermodynamics": {"method": "Our harmonic sums over the same r²SCAN+rVV10 modes of our DFT code, at constant volume.", "known_error": "They weren't checked against measurements. They leave out anharmonicity, expansion, the glass transition and the configurational entropy.", "heat_capacity_j_per_g_k": {"100 K": 0.187, "150 K": 0.216, "200 K": 0.229, "250 K": 0.235, "300 K": 0.239, "400 K": 0.243, "500 K": 0.245, "600 K": 0.246}, "vibrational_entropy_at_300_k_j_per_k_and_mole_of_atoms": 44.9, "zero_point_energy_mev_per_atom": 22.6}, "vibrations": {"method": "Our sums over the same harmonic r²SCAN+rVV10 modes and Allen–Feldman diffusivities of our DFT code, with the cells pooled. A participation ratio is 1 where all atoms share a mode's energy equally.", "known_error": "They weren't checked against measurements. In four cells of various glasses, VASP's wavenumbers agreed within about 5 cm⁻¹ (root mean square). So small a cell describes the lowest band poorly, and overstates a localised mode's participation ratio.", "columns": ["per cent of the modes", "their mean diffusivity in mm²/s", "per cent of the conductivity at 300 K", "their mean participation ratio at Γ", "per cent of the infrared intensity at Γ, by the Born charges of cells 1 and 3"], "by_wavenumber_per_cm": {"0 to 20": [3.0, 0.441, 13.3, 0.31, 0.8], "20 to 40": [10.7, 0.264, 27.9, 0.42, 5.5], "40 to 60": [13.6, 0.188, 25.2, 0.41, 5.2], "60 to 80": [13.2, 0.131, 17.0, 0.42, 9.4], "80 to 100": [10.4, 0.083, 8.5, 0.39, 7.1], "100 to 120": [5.4, 0.039, 2.0, 0.24, 5.9], "120 to 140": [3.0, 0.017, 0.5, 0.11, 3.7], "140 to 160": [3.9, 0.011, 0.4, 0.08, 6.5], "160 to 180": [4.7, 0.012, 0.5, 0.08, 10.3], "180 to 200": [9.2, 0.018, 1.5, 0.12, 14.1], "200 to 220": [10.1, 0.02, 1.8, 0.14, 14.1], "220 to 240": [7.7, 0.015, 1.0, 0.11, 11.0], "240 to 260": [4.2, 0.007, 0.3, 0.06, 5.9], "260 to 280": [0.8, 0.001, 0.0, 0.03, 0.5]}}, "run_times": ["r²SCAN+rVV10 relaxation, perturbation theory with a field and Allen–Feldman sums in our DFT code, 2 runs (100 atoms): 1,181 to 1,335 s each on 16 vCPUs (AMD EPYC).", "r²SCAN+rVV10 relaxation, perturbation theory and Allen–Feldman sums in our DFT code, 4 runs (100 atoms): 806 to 1,079 s each on 16 vCPUs (AMD EPYC)."]}